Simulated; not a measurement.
{"formula": "LaYSi3", "space_group": "Cmcm", "property": "electric field gradients and quadrupole couplings", "method": {"name": "r²SCAN", "program": "dft", "known_error": "In our tests on 74 crystals, 83 quadrupole couplings of various elements lay typically 10% from the measured ones, and within 25% four times in five, though small ones can be far off."}, "notes": ["The gradients are for atoms at rest. Vzz is the tensor's principal value of largest size. A coupling is the size of eQVzz/h, for the isotope's tabulated quadrupole moment Q (Stone, IAEA, INDC(NDS)-0833, 2021). A site's number counts its element's sites in the structure's order."], "caution": "Some of these results are doubtful; see the notes after them.", "values": {"sites": {"La": {"Vzz_1e21_V_per_m2": -3.03, "asymmetry": 0.24, "Vzz_axis": "along c", "isotope": "139La", "quadrupole_coupling_size_MHz": 15.1, "highest_NQR_line_MHz": 3.22}, "Y": {"Vzz_1e21_V_per_m2": -0.42, "asymmetry": 0.96}, "Si1": {"Vzz_1e21_V_per_m2": -4.06, "asymmetry": 0.31}, "Si2": {"Vzz_1e21_V_per_m2": -3.23, "asymmetry": 0.1}, "Si3": {"Vzz_1e21_V_per_m2": -2.96, "asymmetry": 0.09}}}, "structure": {"cell": {"a": 4.403, "b": 24.722, "c": 3.967}, "sites": [["La", "4c", 0, 0.0711, 0.25], ["Y", "4c", 0, 0.7974, 0.25], ["Si", "4c", 0, 0.3787, 0.25], ["Si", "4c", 0, 0.4746, 0.25], ["Si", "4c", 0, 0.6789, 0.25]], "relaxed_in": "r²SCAN", "starting_structure": "a calculated one from the Alexandria database"}, "ground_state": {"method": "r²SCAN", "program": "dft", "energy_above_hull_meV_per_atom": 15, "magnetic_order": "none"}, "notes_on_the_results": {"notes": ["At Y, Si1, Si2 and Si3, a coarser mesh of k-points may change the gradient by up to a quarter, or by 0.04 × 10²¹ V/m² where it is small.", "Where the asymmetry is near 1, Vzz's sign and axis say little."]}, "run_times": {"this_property": ["r²SCAN single point with electric field gradients, 2 runs (10 atoms): 11 s (900 k-points) and 18 s (1,920 k-points) on 16 vCPUs (AMD EPYC)."]}}